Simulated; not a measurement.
{"formula": "BiCuF6", "space_group": "Fm-3m", "property": "orbital make-up of the electronic states", "method": {"name": "r²SCAN+U (U = 3 eV on Cu), with Löwdin's projections of the states", "program": "our DFT code", "known_error": "In our tests on eleven compounds of Cr to Ni, VASP's U, which acts on other orbitals than our DFT code's, gave the d states 1 to 9 points more of the valence edge, in one made the lowest empty state another band's, and moved the d states' centre up by up to 0.4 eV and the anion's p down by up to 0.6 in the five where those were compared, while another choice of orbitals often changes a share by 10 to 60% of itself."}, "notes": ["Our DFT code projects the states on free atoms' orbitals, made orthogonal by Löwdin's method, and our own script averages over energy, so counts and shares are approximate.", "A shell's centre is the mean energy of the middle 80% of its filled states, over all its element's atoms, and its marks are the means around their 10% and 90% points. Its count includes its share of the bonds, so a formally empty shell has one too.", "What a shell has below the lowest energy that is counted, as in the 2s bands of N, O and F, is left out, so its count can be short.", "Energies are from the valence-band top, and states are counted down to −12 eV, or −17 for Bi 6s. A shell may have gaps between its marks, so its centre is a mean and needn't be a level. Weight in a distant band can pull a mark far out, and the centre too.", "The U lowers the filled states of the shell that it acts on and raises the empty ones, so these figures depend on its size.", "The shares of the highest filled and the lowest empty state are means over any states that are degenerate with them. Those within 0.3 eV can differ, since a flatter band nearby can outweigh that state.", "The rest of the states lies in shells that aren't named, such as most elements' outer s, or in no orbital, as between the atoms. Most metals' empty p shells aren't projected on, so their neighbours' counts and shares take in part of that weight.", "These states are calculated without spin–orbit coupling, which would split Bi 6p.", "The remaining notes are on the crystal's structure and ground state.", "In our tests on five chlorides and bromides, the gap in r²SCAN with a U was up to 1.5 eV too narrow. We have tested no fluoride, whose gap may be several eV too narrow.", "r²SCAN+U can choose the wrong magnetic order, or give one to a crystal that really has none.", "Where Cu is beyond divalent, the gap and the moments can be false: r²SCAN with a U gave both to LaCuO₃, whose films are paramagnetic metals (Wang et al., arXiv:2504.07369, 2025)."], "caution": "The crystal's structure or ground state is in some doubt; see the notes after the results.", "values": {"filled_shells": {"Bi 6s": {"electrons_per_atom": 1.8, "centre_eV": -7.3, "lower_mark_eV": -9.7, "upper_mark_eV": -0.7}, "Bi 6p": {"electrons_per_atom": 0.8, "centre_eV": -4.63, "lower_mark_eV": -6.5, "upper_mark_eV": -2.6}, "Cu 3d": {"electrons_per_atom": 8.7, "centre_eV": -5.29, "lower_mark_eV": -7.2, "upper_mark_eV": -2.3}, "F 2p": {"electrons_per_atom": 5.6, "centre_eV": -3.05, "lower_mark_eV": -5.7, "upper_mark_eV": -2.0}}, "shares_within_0.3_eV_of_the_valence_band_top_percent": {"F 2p": 62, "Bi 6s": 24, "Cu 3d": 11, "Bi 6p": 1, "the rest": 3}, "shares_within_0.3_eV_of_the_conduction_band_bottom_percent": {"Cu 3d": 61, "F 2p": 31, "Bi 6p": 3, "Bi 6s": 2, "the rest": 4}, "shares_of_the_highest_filled_state_percent": {"F 2p": 65, "Bi 6s": 26, "Cu 3d": 6, "the rest": 2}, "shares_of_the_lowest_empty_state_percent": {"Cu 3d": 66, "F 2p": 27, "Bi 6p": 3, "the rest": 4}}, "structure": {"cell": {"a": 8.22}, "sites": [["Bi", "4a", 0, 0, 0], ["Cu", "4b", 0.5, 0.5, 0.5], ["F", "24e", 0.269, 0, 0]], "relaxed_in": "r²SCAN+U (U = 3 eV on Cu)", "starting_structure": "a calculated one from the Open Quantum Materials Database"}, "ground_state": {"method": "r²SCAN+U", "program": "our DFT code", "energy_above_hull_meV_per_atom": 49, "magnetic_order": "antiferromagnetic"}, "notes_on_the_results": {"notes": ["The remaining notes are on the crystal's structure and ground state.", "Against the structure on which the magnetic orders were first compared, the lowest one's relaxation strains the crystal by up to 1.4% and shifts atoms by up to 0.09 Å."]}, "run_times": {"this_property": ["Our DFT code, r²SCAN+U single point with density of states (16 atoms, 6×6×6 k-mesh, 11×11×11 k-mesh for the density of states, spin-polarised): 68 s on 16 vCPUs (Intel Xeon)."]}}